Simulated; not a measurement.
{"formula": "BaDyIO6", "space_group": "P312", "property": "electric field gradients and quadrupole couplings", "method": {"name": "r²SCAN", "program": "our DFT code", "known_error": "In our tests on 74 crystals, 83 quadrupole couplings of various elements lay typically 10% from the measured ones, and within 25% four times in five, though small ones can be far off."}, "notes": ["The gradients are for atoms at rest. Vzz is the tensor's principal value of largest size. A coupling is the size of eQVzz/h, for the isotope's tabulated quadrupole moment Q (Stone, IAEA, INDC(NDS)-0833, 2021).", "Spin–orbit coupling is left out, which can move the gradients at and beside I. In our tests it moved some heavy elements' by next to nothing, and Bi's in Bi₂Se₃ by over half.", "Any hyperfine field from the 4f moments of Dy is left out.", "The remaining notes are on the crystal's structure and ground state.", "Dy is calculated as trivalent, with its 4f electrons held in the core, so their moment and levels are left out. Its PAW file is pslibrary's, regenerated with an added f projector that was set by agreement with VASP.", "The gap in r²SCAN is usually too narrow, but the 4f levels that are left out, above all Pr's and Tb's, can really lie inside a wide gap, and make the real one narrower still.", "The ground state's values with spin–orbit coupling are our DFT code's without it, plus the changes that VASP finds in r²SCAN, since our DFT code can't add it with our PAW files that hold 4f electrons in the core."], "structure": {"cell": {"a": 5.626, "c": 5.535}, "sites": [["Ba", "1a", 0, 0, 0], ["Dy", "1d", "1/3", "2/3", 0.5], ["I", "1f", "2/3", "1/3", 0.5], ["O", "6l", 0.4017, 0.0487, 0.6952]], "relaxed_in": "r²SCAN", "starting_structure": "a calculated one from the Alexandria database"}, "values": {"sites": {"Ba": {"Vzz_1e21_V_per_m2": -6.76, "asymmetry": 0.0, "isotope": "137Ba", "quadrupole_coupling_size_MHz": 38.6, "highest_NQR_line_MHz": 19.3}, "Dy": {"Vzz_1e21_V_per_m2": null}, "I": {"Vzz_1e21_V_per_m2": 0.41, "asymmetry": 0.0, "Vzz_axis": "along c", "isotope": "127I", "quadrupole_coupling_size_MHz": 6.87, "highest_NQR_line_MHz": 2.06}, "O": {"Vzz_1e21_V_per_m2": 14.1, "asymmetry": 0.12, "isotope": "17O", "quadrupole_coupling_size_MHz": 8.73, "highest_NQR_line_MHz": 2.61}}}, "ground_state": {"method": "r²SCAN", "program": "our DFT code", "energy_above_hull_meV_per_atom": 0, "magnetic_order_without_4f_moments": "none"}, "notes_on_the_results": {"notes": ["In 10²¹ V/m², Vzz comes out as +24.1 (asymmetry 0.00) at Dy. That isn't given as a value, since the 4f electrons are frozen as a round shell, which leaves out their own gradient.", "By Löwdin's projections, I's p orbital along the axis of Vzz holds 0.82 electrons, and the two across it 0.82 each on average. These counts move charge from anions to cations, so they compare only between sites with like neighbours, and to about 0.03 electron. In our tests an imbalance of under 0.2 electron followed the gradient poorly."]}, "run_times": {"this_property": ["Our DFT code, r²SCAN single point with electric field gradients (9 atoms, 7×7×7 k-mesh): 33 s on 4 vCPUs (Intel Xeon).", "Our DFT code, r²SCAN single point (9 atoms, 7×7×7 k-mesh): 36 s on 4 vCPUs (Intel Xeon).", "Together these used 4.6 vCPU-minutes."]}}